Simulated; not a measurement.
{"formula": "TiZnInGa", "space_group": "Pmmm", "property": "relaxed structure and formation energy", "method": {"name": "r²SCAN", "program": "dft", "known_error": "On alloys and other crystals with few anions or none in our tests, it missed measured formation enthalpies by 0.05 eV per atom and volumes by 1.5% on average. Its competing phases and elements may have used any of our builds. Put on one zero, their energies agreed within 0.13 meV per atom in nine of ten, but about one magnetic run in fifty ended in another state."}, "notes": ["A learned potential took the relaxation's first steps, and DFT finished it. No distortion of lower symmetry was looked for, except any that an order of spins or orbitals brings, so the crystal may be unstable against one.", "The hull is built from a list of measured and predicted phases of these elements, in the same method. Most of those were relaxed by a learned potential and then loosely by DFT, which in a few left the potential's cell as it was.", "In our tests the cohesive energies of 22 transition metals missed by 0.4 eV per atom on average, and a compound carries its elements' errors in proportion.", "The states at the Fermi level are averaged over about 0.1 eV.", "Our list of phases has no other structure of this formula, so none was compared."], "values": {"formation_energy_eV_per_atom": -0.259, "energy_above_hull_meV_per_atom": 86, "cohesive_energy_eV_per_atom": 3.11, "band_gap_eV": 0.0, "states_at_fermi_level_per_eV_per_atom": 0.29, "unenhanced_sommerfeld_coefficient_mJ_per_K2_per_mol_of_atoms": 0.69, "density_g_per_cm3": 7.4, "volume_Å3_per_atom": 16.71, "magnetic_order": "none", "dimensions_of_bonding": 3, "is_polar": false, "nearest_neighbours_Å": {"Ti–Ga": 2.84, "Zn–In": 2.84}, "neighbours": {"Ti": "4 Ga at 2.84 Å, 4 In at 2.88 Å and 4 Zn at 2.89 Å [cuboctahedron]", "Zn": "4 In at 2.84 Å, 4 Ga at 2.88 Å and 4 Ti at 2.89 Å [cuboctahedron]", "In": "4 Zn at 2.84 Å, 4 Ti at 2.88 Å and 4 Ga at 2.89 Å [cuboctahedron]", "Ga": "4 Ti at 2.84 Å, 4 Zn at 2.88 Å and 4 In at 2.89 Å [cuboctahedron]"}, "lowest_mixture_of_other_formulas": [{"formula": "Ti2Zn3Ga3", "space_group": "Pmmm", "share_of_atoms": 0.667, "formation_energy_eV_per_atom": -0.407, "structure_is_by_analogy": true}, {"formula": "Ti2In5", "space_group": "P4/mbm", "share_of_atoms": 0.292, "formation_energy_eV_per_atom": -0.251, "structure_is_from": "the Materials Project"}, {"formula": "In", "share_of_atoms": 0.042}], "energy_above_that_mixture_meV_per_atom": 86}, "structure": {"cell": {"a": 4.011, "b": 4.023, "c": 4.143}, "sites": [["Ti", "1a", 0, 0, 0], ["Zn", "1g", 0, 0.5, 0.5], ["In", "1d", 0.5, 0, 0.5], ["Ga", "1f", 0.5, 0.5, 0]], "relaxed_in": "r²SCAN", "before_relaxation": {"source": "a calculated one from the Alexandria database", "space_group": "Pmmm", "cell": {"a": 4.031, "b": 4.065, "c": 4.196}, "sites": [["Ti", "1a", 0, 0, 0], ["Zn", "1g", 0, 0.5, 0.5], ["In", "1d", 0.5, 0, 0.5], ["Ga", "1f", 0.5, 0.5, 0]]}}, "notes_on_the_results": {"notes": ["The formation energy is relative to ω-Ti (lower in r²SCAN than its usual form), hcp Zn, tetragonal In and α-Ga.", "No lower state came from starting with parallel or opposed spins. The first, coarse run had moments, which died in the relaxation."]}, "run_times": {"relaxation_and_ground_state": ["The learned potential PET-MAD, first guess at the structure, which DFT may not use (4 atoms): 15 s on 4 vCPUs (Intel Xeon).", "r²SCAN single point, 9 runs: from 8 s (4 atoms, 432 k-points, light settings) to 18 s (4 atoms, 432 k-points, spin-polarised, light settings) on 4 vCPUs, summing to 1.9 min.", "r²SCAN relaxation, 3 runs (4 atoms): from 8 s (588 k-points, spin-polarised, 4 steps) to 15 s (3,168 k-points, 6 steps) on 16 vCPUs (AMD EPYC), summing to 34 s.", "r²SCAN single point with band energies (4 atoms, 640 k-points, bands at 506 k-points): 14 s on 4 vCPUs (AMD EPYC).", "Together these used 18 vCPU-minutes."]}}